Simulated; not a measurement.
{"formula": "PrFe2Ga8", "space_group": "Pbam", "property": "magnetic ground state among collinear orders", "method": {"name": "r²SCAN", "program": "our DFT code", "known_error": "On metals of V to Ni other than oxides and halides in our tests, it told rightly whether a magnet has a net moment or is an antiferromagnet in 82 of 96, made strong magnets' net moments 14% too large on average, and gave moments to 13 of 22 that have no magnetic order. Its competing phases and elements may have used any of our builds. Put on one zero, their energies agreed within 0.13 meV per atom in nine of ten, but about one magnetic run in fifty ended in another state."}, "notes": ["The moments are spins alone, and a site's is that within a sphere whose radius is about 0.4 of its atom's shortest bond.", "A label such as Fe1 counts that element's sites, in the structure's order.", "Pr is calculated as trivalent, with its 4f electrons held in the core, so their moment and levels are left out. Its PAW file is pslibrary's, regenerated with an added f projector that was set by agreement with VASP.", "r²SCAN puts the magnetic metals Cr, Fe and Co too low in energy beside many of their compounds, so one that has been made can seem unstable, most of all where that element is among its competing phases.", "Plain r²SCAN's moments in the antiferromagnetic metals that we tested were about right where the measured ones are large, but 1 to 2 μB too high where those are about 2 μB or less. Plain r²SCAN also gives moments, small or large, to many metals that have no magnetic order."], "caution": "Some of these results are doubtful; see the notes after them.", "values": {"magnetic_order_without_4f_moments": "antiferromagnetic", "kind_of_order_is_decided_in_this_method": true, "net_moment_without_4f_moments_μB_per_formula_unit": 0.0, "site_moments_without_4f_moments_μB": {"Pr": [0.06, -0.06], "Fe1": [2.04, -2.04], "Fe2": [1.4, -1.4], "Ga4": [0.04, -0.04]}, "list_of_orders": [{"order": "the ground state's order (spins opposed in none of the Fe1–Fe1 pairs at 2.57 Å, all at 4.08 Å, none of the Fe2–Fe2 pairs at 4.65 Å, none of the Fe1–Fe2 pairs at 4.71 Å and none at 4.74 Å)", "energy_meV_per_magnetic_atom": -61}, {"order": "spins opposed in none of the Fe1–Fe1 pairs at 2.57 Å, all at 4.08 Å, none of the Fe2–Fe2 pairs at 4.65 Å, all of the Fe1–Fe2 pairs at 4.71 Å and none at 4.74 Å (0.6 to 1.9 μB on Fe)", "energy_meV_per_magnetic_atom": -13.9}, {"order": "spins opposed in none of the Fe1–Fe1 pairs at 2.57 Å, all at 4.08 Å, none of the Fe2–Fe2 pairs at 4.65 Å, none of the Fe1–Fe2 pairs at 4.71 Å and all at 4.74 Å (0.5 to 1.9 μB on Fe)", "energy_meV_per_magnetic_atom": -13.3}, {"order": "spins opposed in none of the Fe1–Fe1 pairs at 2.57 Å, none at 4.08 Å, none of the Fe2–Fe2 pairs at 4.65 Å, all of the Fe1–Fe2 pairs at 4.71 Å and all at 4.74 Å (0.7 to 1.8 μB on Fe)", "energy_meV_per_magnetic_atom": 0}, {"order": "spins opposed in all of the Fe1–Fe1 pairs at 2.57 Å, all at 4.08 Å, all of the Fe2–Fe2 pairs at 4.65 Å, none of the Fe1–Fe2 pairs at 4.71 Å and half at 4.74 Å (0.6 to 1.9 μB on Fe)", "energy_meV_per_magnetic_atom": 41}]}, "structure": {"cell": {"a": 12.431, "b": 14.302, "c": 4.083}, "sites": [["Pr", "4g", 0.1558, 0.1805, 0], ["Fe", "4g", 0.0314, 0.5868, 0], ["Fe", "4g", 0.1496, 0.9014, 0], ["Ga", "2a", 0, 0, 0], ["Ga", "2d", 0, 0.5, 0.5], ["Ga", "4g", 0.097, 0.7432, 0], ["Ga", "4g", 0.1678, 0.4529, 0], ["Ga", "4h", 0.0253, 0.8666, 0.5], ["Ga", "4h", 0.0495, 0.3194, 0.5], ["Ga", "4h", 0.1635, 0.6202, 0.5], ["Ga", "4h", 0.1699, 0.0075, 0.5], ["Ga", "4h", 0.2369, 0.8259, 0.5]], "relaxed_in": "r²SCAN", "starting_structure": "a calculated one from the Materials Project"}, "ground_state": {"method": "r²SCAN", "program": "our DFT code", "energy_above_hull_meV_per_atom": 25}, "notes_on_the_results": {"notes": ["By their coarse meshes of k-points, the list's energies can be several meV off.", "Spins are parallel out to 2.60 Å, and opposed in all of the Fe1–Fe1 pairs at 4.08 Å and in all of the Fe2–Fe2 pairs at 4.08 Å. The spins form alternating (001) layers, 4.1 Å apart.", "This is the lowest state found from 49 collinear starts. The list's distances and energies, per Fe, are from rougher runs with fewer k-points, on the structure relaxed from parallel spins. With the two compared states relaxed and with the full k-points, this state lies 64 meV per Fe below the state that parallel spins led to. Some spins of a parallel start turned over by themselves, so there is no relaxed parallel state to compare with. The list leaves out further states, from −8.3 up."]}}